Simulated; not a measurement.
{"material": "amorphous Hf₀.₅La₀.₅O₁.₅N₀.₁₇ on 4H-SiC", "family": "amorphous insulators on GaN and silicon carbide", "design": {"channel": "4H-SiC", "host": "La", "guest": "Hf", "share": 0.5, "nitrogen": 0.1}, "what": "one periodic stack of partly crystallised Hf₀.₅La₀.₅O₁.₅N₀.₁₇ and 4H-SiC(0001), with two interfaces", "formula": "Hf17La17C120H24N7O61Si120", "method": "Quenched from the melt with the learned potential PET-MAD, and partly relaxed in r²SCAN with the channel's inner planes held. The barriers use this stack's line-up, HSE06 edges for the channel, and dielectric-dependent PBE0 edges for the vibrating glass. The channel is two mirrored halves, whose backs are capped with hydrogen and face each other across a gap.", "check_against_measurements": {"summary": "Barriers for holes were compared with 18 photoemission values from three groups, mostly of simple oxides on GaN. A change of insulator within one group's values was 0.63 eV off, against 1.03 eV for predicting no change, but among the metal oxides alone it was hardly better than predicting no change. Barriers for electrons failed the same check (1.6 eV off, no better than no change), and oxynitrides, the interface's own dipole and the other properties are unchecked.", "properties": {"barrier for holes": {"bar": "missed, with an error in a change of 0.63 eV, where 0.5 was allowed and predicting no change gives 1.03", "least_change_taken_as_resolved": "0.65 eV"}}, "failed": {"barrier for electrons": "an error in a change of 1.63 eV, against a bar of 0.50 and 1.60 for predicting no change"}}, "known_limit": "Against 12 measured cases on GaN and SiC, ten of this method's conduction edges were within about 0.8 eV, as often high as low. MgO's was about 3 eV too low, and that of an oxide of Al and Ti 1.5 eV too high. So a change in the barrier for electrons between insulators was no better than predicting none.", "caveats": ["By our own rule, a cell is partly crystallised if its cations' strongest Bragg peak is over half a perfect crystal's. Glassy ones have 0.15 to 0.4 of it, and some lie between.", "The hybrid's gaps of these glasses can miss those of real films by about 2 eV either way. Silica's is 9.9 eV against a measured 8.9 (Afanas'ev and Stesmans, 2000), and MgO's barriers on GaN are 2.3 eV for holes and 0.1 for electrons, against a measured 1.2 and 2.8 (Supardan and colleagues, 2019)."], "against_photoemission": "This very pair wasn't compared. In the check's Al₂Hf₂O₇ on 4H-SiC, the insulator's conduction edge over the channel's valence edge is 0.24 eV below one group's measured value, and the barrier for holes is 1.01 eV above one group's measured value. In the check's HfO₂ on 4H-SiC, the insulator's conduction edge over the channel's valence edge is 0.23 eV above one group's measured value, and the barrier for holes is 0.57 eV above one group's measured value. Nitrogen moves the valence edge, and this design may miss by another amount.", "quench_ps": 13.8, "partly_crystallised": true, "strongest_bragg_peak_of_the_cations": 0.542, "barriers_ev": {"electrons": 0.969, "holes": 0.816}, "r2scan_gap_at_one_k_point_ev": 1.425, "largest_force_left_ev_angstrom": 0.161, "structure_from_learned_potential": {"lattice_angstrom": [[9.228, 5.328, 0.0], [-9.228, 5.328, 0.0], [0.0, 0.0, 44.805]], "sites_fractional": [["Si", 0.9999, 0.4983, 0.6115], ["Si", 0.1636, 0.8343, 0.6115], ["Si", 0.9952, 0.9965, 0.6112], ["Si", 0.1638, 0.333, 0.6119], ["Si", 0.3298, 0.6644, 0.6144], ["Si", 0.3335, 0.166, 0.6099], ["Si", 0.5004, 0.4973, 0.6137], ["Si", 0.6663, 0.834, 0.6128], ["Si", 0.4997, 0.0019, 0.6123], ["Si", 0.6709, 0.3373, 0.6113], ["Si", 0.8326, 0.6674, 0.6104], ["Si", 0.8322, 0.165, 0.6119], ["C", 0.1666, 0.6669, 0.5982], ["C", 0.3321, 0.9986, 0.5972], ["C", 0.1637, 0.1657, 0.5979], ["C", 0.3336, 0.4999, 0.5991], ["C", 0.4974, 0.8317, 0.5993], ["C", 0.5011, 0.3336, 0.5976], ["C", 0.6644, 0.6658, 0.5981], ["C", 0.8313, 0.9986, 0.5972], ["C", 0.666, 0.1673, 0.5975], ["C", 0.8359, 0.5029, 0.5969], ["C", 0.9984, 0.8332, 0.5967], ["C", 0.9989, 0.3325, 0.5973], ["Si", 0.167, 0.6667, 0.5559], ["Si", 0.3334, 0.0001, 0.5553], ["Si", 0.1664, 0.1666, 0.5555], ["Si", 0.3336, 0.5006, 0.5563], ["Si", 0.4993, 0.8327, 0.5564], ["Si", 0.5, 0.3332, 0.5555], ["Si", 0.6658, 0.6664, 0.5559], ["Si", 0.8327, 0.9996, 0.5555], ["Si", 0.6664, 0.1666, 0.5557], ["Si", 0.834, 0.5005, 0.5552], ["Si", 0.9996, 0.8331, 0.5551], ["Si", 0.9997, 0.3332, 0.5555], ["C", 0.1667, 0.5, 0.5415], ["C", 0.3333, 0.8333, 0.5415], ["C", 0.1667, 1.0, 0.5415], ["C", 0.3333, 0.3333, 0.5415], ["C", 0.5, 0.6667, 0.5415], ["C", 0.5, 0.1667, 0.5415], ["C", 0.6667, 0.5, 0.5415], ["C", 0.8333, 0.8333, 0.5415], ["C", 0.6667, 1.0, 0.5415], ["C", 0.8333, 0.3333, 0.5415], ["C", 0.0, 0.6667, 0.5415], ["C", 0.0, 0.1667, 0.5415], ["Si", 0.1667, 0.5, 0.4992], ["Si", 0.3333, 0.8333, 0.4992], ["Si", 0.1667, 1.0, 0.4992], ["Si", 0.3333, 0.3333, 0.4992], ["Si", 0.5, 0.6667, 0.4992], ["Si", 0.5, 0.1667, 0.4992], ["Si", 0.6667, 0.5, 0.4992], ["Si", 0.8333, 0.8333, 0.4992], ["Si", 0.6667, 1.0, 0.4992], ["Si", 0.8333, 0.3333, 0.4992], ["Si", 0.0, 0.6667, 0.4992], ["Si", 0.0, 0.1667, 0.4992], ["C", 0.1667, 0.6667, 0.4852], ["C", 0.3333, 0.0, 0.4852], ["C", 0.1667, 0.1667, 0.4852], ["C", 0.3333, 0.5, 0.4852], ["C", 0.5, 0.8333, 0.4852], ["C", 0.5, 0.3333, 0.4852], ["C", 0.6667, 0.6667, 0.4852], ["C", 0.8333, 0.0, 0.4852], ["C", 0.6667, 0.1667, 0.4852], ["C", 0.8333, 0.5, 0.4852], ["C", 0.0, 0.8333, 0.4852], ["C", 0.0, 0.3333, 0.4852], ["Si", 0.1667, 0.6667, 0.443], ["Si", 0.3333, 0.0, 0.443], ["Si", 0.1667, 0.1667, 0.443], ["Si", 0.3333, 0.5, 0.443], ["Si", 0.5, 0.8333, 0.443], ["Si", 0.5, 0.3333, 0.443], ["Si", 0.6667, 0.6667, 0.443], ["Si", 0.8333, 0.0, 0.443], ["Si", 0.6667, 0.1667, 0.443], ["Si", 0.8333, 0.5, 0.443], ["Si", 0.0, 0.8333, 0.443], ["Si", 0.0, 0.3333, 0.443], ["C", 1.0, 0.5, 0.4291], ["C", 0.1667, 0.8333, 0.4291], ["C", 0.0, 0.0, 0.4291], ["C", 0.1667, 0.3333, 0.4291], ["C", 0.3333, 0.6667, 0.4291], ["C", 0.3333, 0.1667, 0.4291], ["C", 0.5, 0.5, 0.4291], ["C", 0.6667, 0.8333, 0.4291], ["C", 0.5, 1.0, 0.4291], ["C", 0.6667, 0.3333, 0.4291], ["C", 0.8333, 0.6667, 0.4291], ["C", 0.8333, 0.1667, 0.4291], ["Si", 1.0, 0.5, 0.3868], ["Si", 0.1667, 0.8333, 0.3868], ["Si", 0.0, 0.0, 0.3868], ["Si", 0.1667, 0.3333, 0.3868], ["Si", 0.3333, 0.6667, 0.3868], ["Si", 0.3333, 0.1667, 0.3868], ["Si", 0.5, 0.5, 0.3868], ["Si", 0.6667, 0.8333, 0.3868], ["Si", 0.5, 1.0, 0.3868], ["Si", 0.6667, 0.3333, 0.3868], ["Si", 0.8333, 0.6667, 0.3868], ["Si", 0.8333, 0.1667, 0.3868], ["C", 0.1667, 0.6667, 0.3728], ["C", 0.3333, 0.0, 0.3728], ["C", 0.1667, 0.1667, 0.3728], ["C", 0.3333, 0.5, 0.3728], ["C", 0.5, 0.8333, 0.3728], ["C", 0.5, 0.3333, 0.3728], ["C", 0.6667, 0.6667, 0.3728], ["C", 0.8333, 0.0, 0.3728], ["C", 0.6667, 0.1667, 0.3728], ["C", 0.8333, 0.5, 0.3728], ["C", 0.0, 0.8333, 0.3728], ["C", 0.0, 0.3333, 0.3728], ["H", 0.1667, 0.6667, 0.3489], ["H", 0.3333, 0.0, 0.3489], ["H", 0.1667, 0.1667, 0.3489], ["H", 0.3333, 0.5, 0.3489], ["H", 0.5, 0.8333, 0.3489], ["H", 0.5, 0.3333, 0.3489], ["H", 0.6667, 0.6667, 0.3489], ["H", 0.8333, 0.0, 0.3489], ["H", 0.6667, 0.1667, 0.3489], ["H", 0.8333, 0.5, 0.3489], ["H", 0.0, 0.8333, 0.3489], ["H", 0.0, 0.3333, 0.3489], ["Si", 0.0002, 0.5025, 0.0081], ["Si", 0.1705, 0.8429, 0.9991], ["Si", 0.0025, 0.005, 0.9985], ["Si", 0.1684, 0.3361, 0.9998], ["Si", 0.3317, 0.6693, 0.0002], ["Si", 0.3374, 0.1716, 0.9987], ["Si", 0.4981, 0.5076, 0.0009], ["Si", 0.6601, 0.8299, 0.999], ["Si", 0.5009, 0.0015, 0.0], ["Si", 0.6719, 0.3326, 0.0011], ["Si", 0.8339, 0.6693, 0.9976], ["Si", 0.8307, 0.1636, 0.9979], ["C", 0.1664, 0.6718, 0.0138], ["C", 0.3357, 0.0047, 0.0141], ["C", 0.1685, 0.1696, 0.0137], ["C", 0.3305, 0.5026, 0.0147], ["C", 0.4977, 0.8336, 0.0143], ["C", 0.5042, 0.3391, 0.0128], ["C", 0.6689, 0.6689, 0.0137], ["C", 0.8321, 0.999, 0.0124], ["C", 0.6686, 0.166, 0.0143], ["C", 0.8342, 0.504, 0.0144], ["C", 0.0, 0.8361, 0.0124], ["C", 0.9984, 0.333, 0.013], ["Si", 0.1673, 0.6685, 0.057], ["Si", 0.3336, 0.0012, 0.056], ["Si", 0.1672, 0.1668, 0.0558], ["Si", 0.3332, 0.5003, 0.0565], ["Si", 0.5, 0.8334, 0.0562], ["Si", 0.5003, 0.3339, 0.0557], ["Si", 0.6676, 0.6676, 0.0559], ["Si", 0.8327, 0.9994, 0.0554], ["Si", 0.6667, 0.1657, 0.0563], ["Si", 0.8328, 0.5011, 0.0571], ["Si", 0.9998, 0.8344, 0.0554], ["Si", 0.9994, 0.3321, 0.0567], ["C", 0.1667, 0.5, 0.0701], ["C", 0.3333, 0.8333, 0.0701], ["C", 0.1667, 1.0, 0.0701], ["C", 0.3333, 0.3333, 0.0701], ["C", 0.5, 0.6667, 0.0701], ["C", 0.5, 0.1667, 0.0701], ["C", 0.6667, 0.5, 0.0701], ["C", 0.8333, 0.8333, 0.0701], ["C", 0.6667, 1.0, 0.0701], ["C", 0.8333, 0.3333, 0.0701], ["C", 0.0, 0.6667, 0.0701], ["C", 0.0, 0.1667, 0.0701], ["Si", 0.1667, 0.5, 0.1124], ["Si", 0.3333, 0.8333, 0.1124], ["Si", 0.1667, 1.0, 0.1124], ["Si", 0.3333, 0.3333, 0.1124], ["Si", 0.5, 0.6667, 0.1124], ["Si", 0.5, 0.1667, 0.1124], ["Si", 0.6667, 0.5, 0.1124], ["Si", 0.8333, 0.8333, 0.1124], ["Si", 0.6667, 1.0, 0.1124], ["Si", 0.8333, 0.3333, 0.1124], ["Si", 0.0, 0.6667, 0.1124], ["Si", 0.0, 0.1667, 0.1124], ["C", 0.1667, 0.6667, 0.1265], ["C", 0.3333, 0.0, 0.1265], ["C", 0.1667, 0.1667, 0.1265], ["C", 0.3333, 0.5, 0.1265], ["C", 0.5, 0.8333, 0.1265], ["C", 0.5, 0.3333, 0.1265], ["C", 0.6667, 0.6667, 0.1265], ["C", 0.8333, 0.0, 0.1265], ["C", 0.6667, 0.1667, 0.1265], ["C", 0.8333, 0.5, 0.1265], ["C", 0.0, 0.8333, 0.1265], ["C", 0.0, 0.3333, 0.1265], ["Si", 0.1667, 0.6667, 0.1686], ["Si", 0.3333, 0.0, 0.1686], ["Si", 0.1667, 0.1667, 0.1686], ["Si", 0.3333, 0.5, 0.1686], ["Si", 0.5, 0.8333, 0.1686], ["Si", 0.5, 0.3333, 0.1686], ["Si", 0.6667, 0.6667, 0.1686], ["Si", 0.8333, 0.0, 0.1686], ["Si", 0.6667, 0.1667, 0.1686], ["Si", 0.8333, 0.5, 0.1686], ["Si", 0.0, 0.8333, 0.1686], ["Si", 0.0, 0.3333, 0.1686], ["C", 1.0, 0.5, 0.1825], ["C", 0.1667, 0.8333, 0.1825], ["C", 0.0, 0.0, 0.1825], ["C", 0.1667, 0.3333, 0.1825], ["C", 0.3333, 0.6667, 0.1825], ["C", 0.3333, 0.1667, 0.1825], ["C", 0.5, 0.5, 0.1825], ["C", 0.6667, 0.8333, 0.1825], ["C", 0.5, 1.0, 0.1825], ["C", 0.6667, 0.3333, 0.1825], ["C", 0.8333, 0.6667, 0.1825], ["C", 0.8333, 0.1667, 0.1825], ["Si", 1.0, 0.5, 0.2248], ["Si", 0.1667, 0.8333, 0.2248], ["Si", 0.0, 0.0, 0.2248], ["Si", 0.1667, 0.3333, 0.2248], ["Si", 0.3333, 0.6667, 0.2248], ["Si", 0.3333, 0.1667, 0.2248], ["Si", 0.5, 0.5, 0.2248], ["Si", 0.6667, 0.8333, 0.2248], ["Si", 0.5, 1.0, 0.2248], ["Si", 0.6667, 0.3333, 0.2248], ["Si", 0.8333, 0.6667, 0.2248], ["Si", 0.8333, 0.1667, 0.2248], ["C", 0.1667, 0.6667, 0.2389], ["C", 0.3333, 0.0, 0.2389], ["C", 0.1667, 0.1667, 0.2389], ["C", 0.3333, 0.5, 0.2389], ["C", 0.5, 0.8333, 0.2389], ["C", 0.5, 0.3333, 0.2389], ["C", 0.6667, 0.6667, 0.2389], ["C", 0.8333, 0.0, 0.2389], ["C", 0.6667, 0.1667, 0.2389], ["C", 0.8333, 0.5, 0.2389], ["C", 0.0, 0.8333, 0.2389], ["C", 0.0, 0.3333, 0.2389], ["H", 0.1667, 0.6667, 0.2627], ["H", 0.3333, 0.0, 0.2627], ["H", 0.1667, 0.1667, 0.2627], ["H", 0.3333, 0.5, 0.2627], ["H", 0.5, 0.8333, 0.2627], ["H", 0.5, 0.3333, 0.2627], ["H", 0.6667, 0.6667, 0.2627], ["H", 0.8333, 0.0, 0.2627], ["H", 0.6667, 0.1667, 0.2627], ["H", 0.8333, 0.5, 0.2627], ["H", 0.0, 0.8333, 0.2627], ["H", 0.0, 0.3333, 0.2627], ["La", 0.4672, 0.1475, 0.7431], ["O", 0.9428, 0.9932, 0.708], ["La", 0.5574, 0.8009, 0.7296], ["O", 0.9135, 0.0024, 0.8497], ["O", 0.8237, 0.3217, 0.8525], ["O", 0.612, 0.0928, 0.7954], ["Hf", 0.3985, 0.8079, 0.874], ["O", 0.9744, 0.5079, 0.9033], ["O", 0.5083, 0.4855, 0.6495], ["O", 0.8911, 0.1802, 0.8123], ["La", 0.9463, 0.1832, 0.7463], ["La", 0.6815, 0.5481, 0.7712], ["O", 0.7426, 0.4432, 0.7026], ["O", 0.8346, 0.1602, 0.9615], ["Hf", 0.4164, 0.6249, 0.9324], ["Hf", 0.1812, 0.4741, 0.6832], ["O", 0.8391, 0.676, 0.6476], ["O", 0.4417, 0.5261, 0.8501], ["N", 0.4227, 0.9939, 0.8538], ["La", 0.797, 0.2854, 0.9226], ["N", 0.7873, 0.7183, 0.8129], ["La", 0.5219, 0.2454, 0.8583], ["O", 0.0132, 0.0199, 0.9614], ["Hf", 0.0294, 0.8971, 0.7362], ["O", 0.2881, 0.759, 0.7851], ["O", 0.9897, 0.9864, 0.6476], ["Hf", 0.7894, 0.3044, 0.8042], ["O", 0.1056, 0.3863, 0.8522], ["O", 0.1129, 0.9372, 0.8296], ["O", 0.7012, 0.3381, 0.9655], ["La", 0.7085, 0.6761, 0.8639], ["O", 0.2248, 0.9899, 0.72], ["O", 0.9829, 0.7278, 0.7649], ["O", 0.636, 0.8119, 0.963], ["N", 0.3132, 0.3899, 0.6983], ["O", 0.9413, 0.7538, 0.7008], ["N", 0.5059, 0.63, 0.7693], ["La", 0.3111, 0.8489, 0.6832], ["O", 0.3528, 0.385, 0.9164], ["O", 0.0015, 0.495, 0.6481], ["La", 0.0246, 0.7379, 0.9226], ["O", 0.225, 0.6815, 0.849], ["O", 0.3136, 0.6547, 0.6514], ["O", 0.654, 0.469, 0.8874], ["O", 0.9067, 0.8457, 0.8983], ["O", 0.1608, 0.8429, 0.6476], ["Hf", 0.921, 0.1892, 0.8586], ["N", 0.2677, 0.2108, 0.8543], ["O", 0.6551, 0.6767, 0.7021], ["N", 0.4897, 0.377, 0.7417], ["O", 0.4957, 0.0053, 0.6485], ["La", 0.0857, 0.5774, 0.7533], ["O", 0.3409, 0.0635, 0.7872], ["Hf", 0.1839, 0.1903, 0.9371], ["La", 0.3369, 0.5917, 0.8105], ["O", 0.1871, 0.3655, 0.7723], ["O", 0.1641, 0.3327, 0.9635], ["O", 0.1579, 0.3287, 0.6483], ["Hf", 0.0162, 0.5299, 0.8589], ["O", 0.7402, 0.9701, 0.7557], ["O", 0.0675, 0.1848, 0.8963], ["Hf", 0.8264, 0.8313, 0.6768], ["O", 0.0266, 0.025, 0.7687], ["Hf", 0.2756, 0.3923, 0.8752], ["La", 0.7946, 0.9481, 0.9266], ["La", 0.7424, 0.9193, 0.8045], ["O", 0.5136, 0.8189, 0.83], ["O", 0.4861, 0.5257, 0.9647], ["O", 0.5344, 0.1853, 0.9113], ["O", 0.9723, 0.5327, 0.8108], ["Hf", 0.0965, 0.0186, 0.8705], ["O", 0.8339, 0.6562, 0.9612], ["O", 0.4536, 0.2191, 0.6883], ["O", 0.5037, 0.0058, 0.9638], ["O", 0.2867, 0.5741, 0.898], ["O", 0.0934, 0.6215, 0.6999], ["O", 0.0076, 0.3355, 0.7059], ["O", 0.6796, 0.8367, 0.649], ["Hf", 0.3511, 0.4576, 0.7432], ["O", 0.5212, 0.996, 0.7132], ["O", 0.1948, 0.0232, 0.9108], ["O", 0.8271, 0.1598, 0.6475], ["Hf", 0.981, 0.7388, 0.8139], ["O", 0.6386, 0.3655, 0.8079], ["La", 0.6881, 0.1918, 0.6799], ["Hf", 0.3719, 0.0207, 0.9341], ["Hf", 0.417, 0.9466, 0.8104], ["O", 0.3178, 0.6679, 0.9641], ["O", 0.184, 0.854, 0.963], ["Hf", 0.9095, 0.574, 0.678], ["O", 0.8616, 0.3501, 0.7622], ["O", 0.6929, 0.3591, 0.6469], ["O", 0.3023, 0.611, 0.722], ["O", 0.9504, 0.6764, 0.8583], ["O", 0.56, 0.7722, 0.902], ["O", 0.7772, 0.1068, 0.8922], ["Hf", 0.5364, 0.4351, 0.6922], ["La", 0.2096, 0.163, 0.8025], ["N", 0.3447, 0.1782, 0.9604], ["La", 0.2073, 0.1553, 0.6769], ["La", 0.5757, 0.412, 0.9352], ["O", 0.3062, 0.8398, 0.9096]]}, "structure_after_r2scan": {"lattice_angstrom": [[9.228, 5.328, 0.0], [-9.228, 5.328, 0.0], [0.0, 0.0, 44.805]], "sites_fractional": [["Si", 0.9998, 0.4979, 0.6117], ["Si", 0.1629, 0.8332, 0.6119], ["Si", 0.9936, 0.9933, 0.6112], ["Si", 0.1645, 0.3348, 0.6121], ["Si", 0.3293, 0.664, 0.6144], ["Si", 0.3357, 0.1662, 0.6033], ["Si", 0.4994, 0.4985, 0.6134], ["Si", 0.6668, 0.8331, 0.6127], ["Si", 0.502, 0.001, 0.6123], ["Si", 0.6725, 0.3365, 0.6114], ["Si", 0.8324, 0.6656, 0.6106], ["Si", 0.8336, 0.1643, 0.6118], ["C", 0.1663, 0.6671, 0.5984], ["C", 0.3332, 0.998, 0.5973], ["C", 0.1653, 0.1651, 0.5988], ["C", 0.3333, 0.4999, 0.5989], ["C", 0.498, 0.8312, 0.5993], ["C", 0.5022, 0.3341, 0.5976], ["C", 0.6648, 0.6648, 0.5981], ["C", 0.832, 0.9982, 0.597], ["C", 0.6668, 0.1668, 0.5976], ["C", 0.8358, 0.5017, 0.597], ["C", 0.9983, 0.8318, 0.5968], ["C", 0.9996, 0.3323, 0.5973], ["Si", 0.1664, 0.6664, 0.5561], ["Si", 0.3335, 0.9989, 0.5546], ["Si", 0.1657, 0.1664, 0.5549], ["Si", 0.3335, 0.5011, 0.5563], ["Si", 0.4998, 0.8326, 0.5565], ["Si", 0.5012, 0.3341, 0.5548], ["Si", 0.6659, 0.6666, 0.556], ["Si", 0.8324, 0.999, 0.5555], ["Si", 0.6671, 0.1665, 0.5558], ["Si", 0.8344, 0.5004, 0.5553], ["Si", 0.9989, 0.8322, 0.5553], ["Si", 0.9999, 0.3337, 0.5556], ["C", 0.1667, 0.5, 0.5415], ["C", 0.3333, 0.8333, 0.5415], ["C", 0.1667, 1.0, 0.5415], ["C", 0.3333, 0.3333, 0.5415], ["C", 0.5, 0.6667, 0.5415], ["C", 0.5, 0.1667, 0.5415], ["C", 0.6667, 0.5, 0.5415], ["C", 0.8333, 0.8333, 0.5415], ["C", 0.6667, 1.0, 0.5415], ["C", 0.8333, 0.3333, 0.5415], ["C", 0.0, 0.6667, 0.5415], ["C", 0.0, 0.1667, 0.5415], ["Si", 0.1667, 0.5, 0.4992], ["Si", 0.3333, 0.8333, 0.4992], ["Si", 0.1667, 1.0, 0.4992], ["Si", 0.3333, 0.3333, 0.4992], ["Si", 0.5, 0.6667, 0.4992], ["Si", 0.5, 0.1667, 0.4992], ["Si", 0.6667, 0.5, 0.4992], ["Si", 0.8333, 0.8333, 0.4992], ["Si", 0.6667, 1.0, 0.4992], ["Si", 0.8333, 0.3333, 0.4992], ["Si", 0.0, 0.6667, 0.4992], ["Si", 0.0, 0.1667, 0.4992], ["C", 0.1667, 0.6667, 0.4852], ["C", 0.3333, 0.0, 0.4852], ["C", 0.1667, 0.1667, 0.4852], ["C", 0.3333, 0.5, 0.4852], ["C", 0.5, 0.8333, 0.4852], ["C", 0.5, 0.3333, 0.4852], ["C", 0.6667, 0.6667, 0.4852], ["C", 0.8333, 0.0, 0.4852], ["C", 0.6667, 0.1667, 0.4852], ["C", 0.8333, 0.5, 0.4852], ["C", 0.0, 0.8333, 0.4852], ["C", 0.0, 0.3333, 0.4852], ["Si", 0.1667, 0.6667, 0.443], ["Si", 0.3333, 0.0, 0.443], ["Si", 0.1667, 0.1667, 0.443], ["Si", 0.3333, 0.5, 0.443], ["Si", 0.5, 0.8333, 0.443], ["Si", 0.5, 0.3333, 0.443], ["Si", 0.6667, 0.6667, 0.443], ["Si", 0.8333, 0.0, 0.443], ["Si", 0.6667, 0.1667, 0.443], ["Si", 0.8333, 0.5, 0.443], ["Si", 0.0, 0.8333, 0.443], ["Si", 0.0, 0.3333, 0.443], ["C", 1.0, 0.5, 0.4291], ["C", 0.1667, 0.8333, 0.4291], ["C", 0.0, 0.0, 0.4291], ["C", 0.1667, 0.3333, 0.4291], ["C", 0.3333, 0.6667, 0.4291], ["C", 0.3333, 0.1667, 0.4291], ["C", 0.5, 0.5, 0.4291], ["C", 0.6667, 0.8333, 0.4291], ["C", 0.5, 1.0, 0.4291], ["C", 0.6667, 0.3333, 0.4291], ["C", 0.8333, 0.6667, 0.4291], ["C", 0.8333, 0.1667, 0.4291], ["Si", 1.0, 0.5, 0.3868], ["Si", 0.1667, 0.8333, 0.3868], ["Si", 0.0, 0.0, 0.3868], ["Si", 0.1667, 0.3333, 0.3868], ["Si", 0.3333, 0.6667, 0.3868], ["Si", 0.3333, 0.1667, 0.3868], ["Si", 0.5, 0.5, 0.3868], ["Si", 0.6667, 0.8333, 0.3868], ["Si", 0.5, 1.0, 0.3868], ["Si", 0.6667, 0.3333, 0.3868], ["Si", 0.8333, 0.6667, 0.3868], ["Si", 0.8333, 0.1667, 0.3868], ["C", 0.1667, 0.6667, 0.3728], ["C", 0.3333, 0.0, 0.3728], ["C", 0.1667, 0.1667, 0.3728], ["C", 0.3333, 0.5, 0.3728], ["C", 0.5, 0.8333, 0.3728], ["C", 0.5, 0.3333, 0.3728], ["C", 0.6667, 0.6667, 0.3728], ["C", 0.8333, 0.0, 0.3728], ["C", 0.6667, 0.1667, 0.3728], ["C", 0.8333, 0.5, 0.3728], ["C", 0.0, 0.8333, 0.3728], ["C", 0.0, 0.3333, 0.3728], ["H", 0.1667, 0.6667, 0.3489], ["H", 0.3333, 0.0, 0.3489], ["H", 0.1667, 0.1667, 0.3489], ["H", 0.3333, 0.5, 0.3489], ["H", 0.5, 0.8333, 0.3489], ["H", 0.5, 0.3333, 0.3489], ["H", 0.6667, 0.6667, 0.3489], ["H", 0.8333, 0.0, 0.3489], ["H", 0.6667, 0.1667, 0.3489], ["H", 0.8333, 0.5, 0.3489], ["H", 0.0, 0.8333, 0.3489], ["H", 0.0, 0.3333, 0.3489], ["Si", 0.9997, 0.5006, 0.0082], ["Si", 0.1691, 0.8384, 0.9995], ["Si", 0.0007, 0.0003, 0.9985], ["Si", 0.1691, 0.3314, 0.9989], ["Si", 0.3263, 0.6643, 0.0018], ["Si", 0.3359, 0.1664, 0.9988], ["Si", 0.4959, 0.51, 0.0002], ["Si", 0.66, 0.831, 0.9989], ["Si", 0.4995, 0.9985, 0.0007], ["Si", 0.6704, 0.3313, 0.0004], ["Si", 0.8319, 0.6667, 0.9984], ["Si", 0.8304, 0.1645, 0.9971], ["C", 0.1636, 0.6696, 0.0152], ["C", 0.3344, 0.0011, 0.0146], ["C", 0.167, 0.1654, 0.0137], ["C", 0.3278, 0.4986, 0.0151], ["C", 0.4965, 0.8309, 0.0147], ["C", 0.5025, 0.339, 0.0121], ["C", 0.6676, 0.6692, 0.0137], ["C", 0.8318, 0.9992, 0.012], ["C", 0.6676, 0.1652, 0.0141], ["C", 0.8329, 0.5012, 0.0146], ["C", 0.9991, 0.8334, 0.0128], ["C", 0.9996, 0.3318, 0.0124], ["Si", 0.1665, 0.668, 0.0574], ["Si", 0.3332, 0.0004, 0.0561], ["Si", 0.1671, 0.1661, 0.0556], ["Si", 0.3326, 0.4991, 0.0564], ["Si", 0.4999, 0.8328, 0.0562], ["Si", 0.5001, 0.3342, 0.0552], ["Si", 0.6673, 0.6677, 0.0557], ["Si", 0.8325, 0.9994, 0.055], ["Si", 0.6667, 0.1657, 0.0559], ["Si", 0.8328, 0.5006, 0.0571], ["Si", 0.9998, 0.8339, 0.0554], ["Si", 0.9998, 0.332, 0.0563], ["C", 0.1667, 0.5, 0.0701], ["C", 0.3333, 0.8333, 0.0701], ["C", 0.1667, 1.0, 0.0701], ["C", 0.3333, 0.3333, 0.0701], ["C", 0.5, 0.6667, 0.0701], ["C", 0.5, 0.1667, 0.0701], ["C", 0.6667, 0.5, 0.0701], ["C", 0.8333, 0.8333, 0.0701], ["C", 0.6667, 1.0, 0.0701], ["C", 0.8333, 0.3333, 0.0701], ["C", 0.0, 0.6667, 0.0701], ["C", 0.0, 0.1667, 0.0701], ["Si", 0.1667, 0.5, 0.1124], ["Si", 0.3333, 0.8333, 0.1124], ["Si", 0.1667, 1.0, 0.1124], ["Si", 0.3333, 0.3333, 0.1124], ["Si", 0.5, 0.6667, 0.1124], ["Si", 0.5, 0.1667, 0.1124], ["Si", 0.6667, 0.5, 0.1124], ["Si", 0.8333, 0.8333, 0.1124], ["Si", 0.6667, 1.0, 0.1124], ["Si", 0.8333, 0.3333, 0.1124], ["Si", 0.0, 0.6667, 0.1124], ["Si", 0.0, 0.1667, 0.1124], ["C", 0.1667, 0.6667, 0.1265], ["C", 0.3333, 0.0, 0.1265], ["C", 0.1667, 0.1667, 0.1265], ["C", 0.3333, 0.5, 0.1265], ["C", 0.5, 0.8333, 0.1265], ["C", 0.5, 0.3333, 0.1265], ["C", 0.6667, 0.6667, 0.1265], ["C", 0.8333, 0.0, 0.1265], ["C", 0.6667, 0.1667, 0.1265], ["C", 0.8333, 0.5, 0.1265], ["C", 0.0, 0.8333, 0.1265], ["C", 0.0, 0.3333, 0.1265], ["Si", 0.1667, 0.6667, 0.1686], ["Si", 0.3333, 0.0, 0.1686], ["Si", 0.1667, 0.1667, 0.1686], ["Si", 0.3333, 0.5, 0.1686], ["Si", 0.5, 0.8333, 0.1686], ["Si", 0.5, 0.3333, 0.1686], ["Si", 0.6667, 0.6667, 0.1686], ["Si", 0.8333, 0.0, 0.1686], ["Si", 0.6667, 0.1667, 0.1686], ["Si", 0.8333, 0.5, 0.1686], ["Si", 0.0, 0.8333, 0.1686], ["Si", 0.0, 0.3333, 0.1686], ["C", 1.0, 0.5, 0.1825], ["C", 0.1667, 0.8333, 0.1825], ["C", 0.0, 0.0, 0.1825], ["C", 0.1667, 0.3333, 0.1825], ["C", 0.3333, 0.6667, 0.1825], ["C", 0.3333, 0.1667, 0.1825], ["C", 0.5, 0.5, 0.1825], ["C", 0.6667, 0.8333, 0.1825], ["C", 0.5, 1.0, 0.1825], ["C", 0.6667, 0.3333, 0.1825], ["C", 0.8333, 0.6667, 0.1825], ["C", 0.8333, 0.1667, 0.1825], ["Si", 1.0, 0.5, 0.2248], ["Si", 0.1667, 0.8333, 0.2248], ["Si", 0.0, 0.0, 0.2248], ["Si", 0.1667, 0.3333, 0.2248], ["Si", 0.3333, 0.6667, 0.2248], ["Si", 0.3333, 0.1667, 0.2248], ["Si", 0.5, 0.5, 0.2248], ["Si", 0.6667, 0.8333, 0.2248], ["Si", 0.5, 1.0, 0.2248], ["Si", 0.6667, 0.3333, 0.2248], ["Si", 0.8333, 0.6667, 0.2248], ["Si", 0.8333, 0.1667, 0.2248], ["C", 0.1667, 0.6667, 0.2389], ["C", 0.3333, 0.0, 0.2389], ["C", 0.1667, 0.1667, 0.2389], ["C", 0.3333, 0.5, 0.2389], ["C", 0.5, 0.8333, 0.2389], ["C", 0.5, 0.3333, 0.2389], ["C", 0.6667, 0.6667, 0.2389], ["C", 0.8333, 0.0, 0.2389], ["C", 0.6667, 0.1667, 0.2389], ["C", 0.8333, 0.5, 0.2389], ["C", 0.0, 0.8333, 0.2389], ["C", 0.0, 0.3333, 0.2389], ["H", 0.1667, 0.6667, 0.2627], ["H", 0.3333, 0.0, 0.2627], ["H", 0.1667, 0.1667, 0.2627], ["H", 0.3333, 0.5, 0.2627], ["H", 0.5, 0.8333, 0.2627], ["H", 0.5, 0.3333, 0.2627], ["H", 0.6667, 0.6667, 0.2627], ["H", 0.8333, 0.0, 0.2627], ["H", 0.6667, 0.1667, 0.2627], ["H", 0.8333, 0.5, 0.2627], ["H", 0.0, 0.8333, 0.2627], ["H", 0.0, 0.3333, 0.2627], ["La", 0.4653, 0.1459, 0.7412], ["O", 0.95, 0.9922, 0.7065], ["La", 0.5648, 0.8013, 0.7315], ["O", 0.8976, 0.9819, 0.8533], ["O", 0.8436, 0.3286, 0.8538], ["O", 0.6318, 0.0865, 0.7924], ["Hf", 0.44, 0.8385, 0.8716], ["O", 0.9934, 0.5142, 0.9042], ["O", 0.5028, 0.4818, 0.6489], ["O", 0.9025, 0.1755, 0.8139], ["La", 0.9474, 0.1833, 0.7476], ["La", 0.6793, 0.5355, 0.773], ["O", 0.7345, 0.432, 0.7031], ["O", 0.8356, 0.1662, 0.9608], ["Hf", 0.4392, 0.6937, 0.9347], ["Hf", 0.1777, 0.4723, 0.6832], ["O", 0.8389, 0.6716, 0.6478], ["O", 0.4439, 0.4904, 0.8499], ["N", 0.4319, 0.0023, 0.8511], ["La", 0.7927, 0.2945, 0.9203], ["N", 0.7854, 0.7004, 0.8154], ["La", 0.5061, 0.2485, 0.8622], ["O", 0.0089, 0.0048, 0.9614], ["Hf", 0.0284, 0.8937, 0.7362], ["O", 0.2984, 0.7583, 0.7868], ["O", 0.9882, 0.9829, 0.6475], ["Hf", 0.7967, 0.2991, 0.8068], ["O", 0.1162, 0.3887, 0.8553], ["O", 0.0975, 0.9406, 0.8233], ["O", 0.6971, 0.3392, 0.9647], ["La", 0.7012, 0.6696, 0.8669], ["O", 0.2218, 0.973, 0.7197], ["O", 0.9828, 0.7265, 0.7657], ["O", 0.6367, 0.8217, 0.9624], ["N", 0.31, 0.3892, 0.6985], ["O", 0.9333, 0.7441, 0.7015], ["N", 0.5075, 0.6245, 0.7705], ["La", 0.3115, 0.8458, 0.6837], ["O", 0.3524, 0.2907, 0.9079], ["O", 0.9989, 0.4939, 0.6483], ["La", 0.0084, 0.7281, 0.9246], ["O", 0.2568, 0.6745, 0.8563], ["O", 0.3105, 0.6525, 0.6512], ["O", 0.6805, 0.4707, 0.8919], ["O", 0.8955, 0.8317, 0.9002], ["O", 0.1661, 0.85, 0.6478], ["Hf", 0.9318, 0.1854, 0.86], ["N", 0.2418, 0.1839, 0.8532], ["O", 0.649, 0.6715, 0.7015], ["N", 0.4828, 0.3703, 0.7422], ["O", 0.4952, 0.005, 0.6484], ["La", 0.0928, 0.5784, 0.755], ["O", 0.3551, 0.0648, 0.7864], ["Hf", 0.1814, 0.1695, 0.9363], ["La", 0.3444, 0.5886, 0.8132], ["O", 0.1899, 0.3824, 0.7729], ["O", 0.1703, 0.3157, 0.9627], ["O", 0.1587, 0.3288, 0.6483], ["Hf", 0.0358, 0.5375, 0.8606], ["O", 0.7668, 0.948, 0.756], ["O", 0.0592, 0.1672, 0.8981], ["Hf", 0.8247, 0.8252, 0.6764], ["O", 0.0576, 0.0482, 0.765], ["Hf", 0.2775, 0.3753, 0.8773], ["La", 0.8077, 0.9627, 0.9253], ["La", 0.758, 0.9139, 0.8062], ["O", 0.5294, 0.8185, 0.8309], ["O", 0.4835, 0.538, 0.9645], ["O", 0.5346, 0.1697, 0.9113], ["O", 0.9879, 0.5369, 0.8133], ["Hf", 0.0833, 0.9831, 0.868], ["O", 0.8285, 0.6515, 0.9623], ["O", 0.4381, 0.2133, 0.6866], ["O", 0.5006, 0.9965, 0.9648], ["O", 0.3351, 0.5323, 0.9083], ["O", 0.09, 0.6147, 0.7005], ["O", 0.0024, 0.3255, 0.7051], ["O", 0.6797, 0.8334, 0.6488], ["Hf", 0.3527, 0.4611, 0.7436], ["O", 0.5312, 0.9957, 0.713], ["O", 0.1893, 0.986, 0.9092], ["O", 0.83, 0.1583, 0.6474], ["Hf", 0.9832, 0.7331, 0.8141], ["O", 0.64, 0.3503, 0.8098], ["La", 0.6898, 0.1884, 0.6791], ["Hf", 0.3725, 0.0105, 0.9343], ["Hf", 0.4339, 0.9539, 0.8076], ["O", 0.2993, 0.6562, 0.9665], ["O", 0.1823, 0.8437, 0.9633], ["Hf", 0.904, 0.5664, 0.6792], ["O", 0.8739, 0.3561, 0.7651], ["O", 0.6898, 0.3575, 0.6471], ["O", 0.3073, 0.615, 0.7217], ["O", 0.0066, 0.7176, 0.8606], ["O", 0.588, 0.7912, 0.8975], ["O", 0.7778, 0.1117, 0.8914], ["Hf", 0.5287, 0.4305, 0.6915], ["La", 0.226, 0.1725, 0.8019], ["N", 0.3431, 0.1628, 0.9608], ["La", 0.1908, 0.1511, 0.6793], ["La", 0.5565, 0.4078, 0.9371], ["O", 0.3657, 0.8274, 0.9147]]}, "definitions": "The barrier for holes is the channel's valence edge less the insulator's, and that for electrons is the insulator's conduction edge less the channel's. By our own rule, the glass's valence edge passes over one filled level for every 20 anions, which in oxides usually puts it 0.2 to 0.7 eV under the highest, and with nitrogen can put it further. Its conduction edge passes over up to as many empty levels that are spread over fewer than ten atoms.", "run_times": ["r²SCAN and HSE06 on the channel's crystal (8 atoms): 8 s on 16 vCPUs (Intel Xeon).", "melt, quench and vibrations of the glass with PET-MAD, 6 runs (96 atoms): 1,494 to 1,946 s each on 4 vCPUs (AMD EPYC).", "r²SCAN relaxation of the glass in the DFT code, 6 runs (96 atoms): 214 to 1,687 s each on 16 vCPUs (Intel Xeon).", "levels of the glass in the DFT code, once with HSE06 and twice with dielectric-dependent PBE0, 6 runs (96 atoms): 735 to 1,010 s each on 16 vCPUs (Intel Xeon).", "melt and quench of the insulator on the channel with PET-MAD, 10 runs (270 atoms): 525 to 1,299 s each on 16 vCPUs (AMD EPYC, Intel Xeon).", "r²SCAN relaxation of the stack in the DFT code, 10 runs (366 atoms): 244 to 863 s each on 16 vCPUs (Intel Xeon)."]}